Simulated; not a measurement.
{"formula": "ZnVO3F", "space_group": "P2_1/m", "property": "Seebeck coefficient against doping and temperature", "of": {"carriers": "electrons"}, "method": {"name": "Boltzmann equation at a constant relaxation time, on HSE06's bands with spin–orbit coupling, as our own script fitted them to its levels and r²SCAN's", "program": "The DFT code and BoltzTraP2 26.3.1", "known_error": "In our only tests with gaps over 1 eV in r²SCAN, on three oxides and TiCoSb, whose gaps reach 2.2 eV, it fell short of all 14 measured coefficients, typically by a third."}, "notes": ["BoltzTraP2 interpolated the bands from 424 k-points that symmetry leaves distinct, and misses further points near the edges by about 2 meV.", "Each mass is that of one parabolic band with as many electrons and the same conductivity or Seebeck coefficient.", "The values without an axis are for grains of all orientations side by side. In so low a symmetry the axes are the conductivity's principal ones, which are found anew at each doping and temperature.", "While one sign of carrier conducts, the coefficient depends on how the relaxation time changes with energy, and not on its length. The second set of values has scattering in proportion to the density of states, which in doped crystals missed measurements by more, nearly always falling short, and sometimes had the wrong sign.", "Doping only moves the Fermi level in the static crystal's bands, which is crude at 10²¹ per cm³. Phonon drag and polarons are left out, and whether the crystal can be so doped or so heated isn't calculated.", "The remaining notes are on the crystal's structure and ground state.", "In our tests on thirteen oxides of pentavalent V, the gap in r²SCAN was from 13% narrower than the measured one to 30% wider, and more often wider."], "caution": "Some of these results are doubtful; see the notes after them.", "structure": {"cell": {"a": 6.295, "b": 3.408, "c": 6.534, "beta": 111.3}, "sites": [["Zn", "2e", 0.1566, 0.25, 0.2056], ["V", "2e", 0.3214, 0.25, 0.7804], ["O", "2e", 0.0958, 0.25, 0.8798], ["O", "2e", 0.1893, 0.25, 0.5165], ["O", "2e", 0.5835, 0.25, 0.147], ["F", "2e", 0.6437, 0.25, 0.7385]], "relaxed_in": "r²SCAN", "starting_structure": "a calculated one from the Open Quantum Materials Database"}, "values": {"net_doping_per_cm3": [1e+18, 1e+19, 1e+20, 1e+21], "seebeck_coefficient_microvolt_per_K": {"300 K": [-696, -498, -303, -134], "600 K": [-805, -606, -409, -222], "900 K": [-854, -656, -458, -263]}, "seebeck_coefficient_with_scattering_by_density_of_states_microvolt_per_K": {"300 K": [-629, -431, -238, -80], "600 K": [-736, -537, -341, -158], "900 K": [-798, -600, -403, -212]}, "seebeck_coefficient_by_axis_microvolt_per_K": {"best conducting": {"300 K": [-722, -524, -330, -158], "600 K": [-823, -625, -428, -236], "900 K": [-864, -666, -468, -271]}, "second": {"300 K": [-656, -458, -261, -78], "600 K": [-758, -560, -364, -184], "900 K": [-823, -624, -427, -237]}, "third": {"300 K": [-682, -483, -287, -104], "600 K": [-770, -572, -374, -184], "900 K": [-823, -625, -427, -233]}}, "conductivity_over_relaxation_time_1e18_per_ohm_m_s": {"300 K": [0.0059, 0.059, 0.58, 4.9], "600 K": [0.0045, 0.045, 0.45, 4.2], "900 K": [0.0038, 0.038, 0.37, 3.6]}, "conductivity_over_relaxation_time_by_axis_1e18_per_ohm_m_s": {"best conducting": {"300 K": [0.01, 0.1, 1.0, 9.9], "600 K": [0.0095, 0.095, 0.94, 9.3], "900 K": [0.0084, 0.084, 0.84, 8.2]}, "second": {"300 K": [0.0059, 0.059, 0.56, 3.5], "600 K": [0.0031, 0.031, 0.3, 2.5], "900 K": [0.0021, 0.021, 0.21, 1.9]}, "third": {"300 K": [0.0016, 0.016, 0.16, 1.2], "600 K": [0.00099, 0.0099, 0.097, 0.83], "900 K": [0.0007, 0.007, 0.069, 0.63]}}, "fermi_level_above_the_conduction_band_bottom_eV": {"300 K": [-0.15, -0.09, -0.02, 0.06], "600 K": [-0.36, -0.24, -0.12, 0.01], "900 K": [-0.59, -0.42, -0.24, -0.05]}, "conductivity_mass_in_electron_masses": {"300 K": [4.8, 4.8, 4.9, 5.8], "600 K": [6.2, 6.3, 6.3, 6.7], "900 K": [7.5, 7.5, 7.5, 7.8]}, "seebeck_mass_in_electron_masses": {"300 K": [4.8, 4.8, 4.9, 5.2], "600 K": [5.6, 5.6, 5.6, 5.8], "900 K": [5.4, 5.4, 5.4, 5.4]}, "highest_power_factor_over_relaxation_time_1e10_W_per_m_K2_s": {"300 K": 8.8, "600 K": 21, "900 K": 25}, "doping_at_that_power_factor_per_cm3": {"300 K": 8e+20, "600 K": 1e+21, "900 K": 1e+21}, "seebeck_coefficient_at_that_power_factor_microvolt_per_K": {"300 K": -145, "600 K": -222, "900 K": -263}, "gap_of_these_bands_eV": 4.04}, "ground_state": {"method": "r²SCAN", "program": "dft", "energy_above_hull_meV_per_atom": 16, "magnetic_order": "none"}, "notes_on_the_results": {"notes": ["The bands are r²SCAN's, corrected by a fit to HSE06's own levels at 68 k-points. Near the edges the fit misses a point that is left out of it by about 8 meV, on average.", "The bands have a gap of 4.04 eV, against a gap of 2.80 eV in r²SCAN with spin–orbit coupling.", "Within 0.3 eV of their bottom, the conduction bands have minima at the zone-boundary point k = (0.5, 0, −0.5) (one valley) and at the zone-boundary point k = (0.5, 0, 0) (one valley, 0.17 eV higher). Here k is in the reciprocal axes of the conventional cell. Valleys with a barrier of under 15 meV between them count as one.", "The highest power factor is sought among the dopings of 10¹⁷ to 10²¹ per cm³ that give the coefficient the carriers' own sign, and leave the Fermi level within 0.5 eV of the gap. At 600 and 900 K it is still rising at one of those limits.", "The remaining notes are on the crystal's structure and ground state.", "The crystal's relaxation began in space group P-1 with 12 atoms in the primitive cell, and ended within 0.03 Å of the higher symmetry of space group P2_1/m."]}, "run_times": {"this_property": ["r²SCAN+SOC single point with band energies, 7 runs (12 atoms, 80 k-points): from 15 s (bands at 67 k-points) to 47 s (bands at 76 k-points) on 16 vCPUs (Intel Xeon), summing to 3.2 min.", "Gaussian-process model of a hybrid's correction to the bands, 4 runs: 2 to 4 s each on 4 vCPUs (Intel Xeon), summing to 12 s.", "HSE06+SOC single point with band energies, 3 runs (12 atoms, 30 k-points, light settings): from 27 s (bands at 16 k-points) to 85 s (bands at 20 k-points) on 16 vCPUs, summing to 3.0 min.", "BoltzTraP2, band interpolation and Boltzmann transport (12 atoms, 13 bands, 424 irreducible k-points): 7 s on 4 vCPUs (Intel Xeon).", "BoltzTraP2, band interpolation and search for valleys (12 atoms, 13 bands, 424 irreducible k-points): 3 s on 4 vCPUs (Intel Xeon).", "Together these used 1.7 vCPU-hours."]}}